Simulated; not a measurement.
{"formula": "LiAgPbI4", "space_group": "Imma", "property": "relaxed structure and formation energy", "method": {"name": "r²SCAN+rVV10", "program": "dft"}, "notes": ["A learned potential took the relaxation's first steps, and DFT finished it. No distortion of lower symmetry was looked for, except any that an order of spins or orbitals brings, so the crystal may be unstable against one.", "The values with spin–orbit coupling rest on a further run, with no atom moved. All the others leave it out. In our tests on four compounds of Pb, formation energies lay 0.12 eV per atom below measured enthalpies on average without the coupling, and 0.03 below with it.", "The hull is built from a list of measured and predicted phases of these elements, in the same method. Most of those were relaxed by a learned potential and then loosely by DFT, which in a few left the potential's cell as it was.", "In our tests the cohesive energies of 22 transition metals missed by 0.4 eV per atom on average, and a compound carries its elements' errors in proportion.", "Without spin–orbit coupling, which lowers free atoms of Tl, Pb, Bi and Po, the cohesive energy is too high.", "A label such as I1 counts that element's sites, in the structure's order.", "The formation energy is relative to bcc Li, fcc Ag, fcc Pb and solid I₂.", "Our list of phases has no other structure of this formula, so none was compared.", "r²SCAN+rVV10 puts Cu's and Ag's filled d levels too high, so such a compound's gap is typically 1 to 2 eV too narrow, and can close.", "With spin–orbit coupling a gap in r²SCAN+rVV10 is usually too narrow, so it needn't be nearer the real one than the gap without."], "values": {"formation_energy_eV_per_atom": -0.759, "energy_above_hull_meV_per_atom": 21, "cohesive_energy_eV_per_atom": 2.72, "band_gap_eV": 2.67, "gap_is_direct": false, "least_direct_gap_eV": 2.98, "density_g_per_cm3": 5.47, "volume_Å3_per_atom": 35.97, "magnetic_order": "none", "formation_energy_with_spin_orbit_eV_per_atom": -0.713, "band_gap_with_spin_orbit_eV": 2.22, "least_direct_gap_with_spin_orbit_eV": 2.39, "dimensions_of_bonding": 3, "is_polar": false, "nearest_neighbours_Å": {"Ag–I": 2.78, "Li–I": 2.99, "Pb–I": 3.2}, "neighbours": {"Li": "6 I (4 at 2.99 and 2 at 3.08 Å) [LiI₆ octahedron, angles 85 to 95°]", "Ag": "4 I (2 at 2.78 and 2 at 2.90 Å) [AgI₄ tetrahedron, angles 94 to 127°]", "Pb": "6 I (2 at 3.20 and 4 at 3.21 Å) [PbI₆ octahedron, angles 86 to 94°]", "I1": "1 Ag at 2.78 Å, 2 Li at 2.99 Å and 1 Pb at 3.20 Å", "I2": "1 Ag at 2.90 Å, 1 Li at 3.08 Å and 2 Pb at 3.21 Å"}, "lowest_mixture_of_other_formulas": [{"formula": "PbI2", "space_group": "P6_3mc", "share_of_atoms": 0.429, "formation_energy_eV_per_atom": -0.732, "structure_is_from": "the Materials Project"}, {"formula": "AgI", "space_group": "P6_3mc", "share_of_atoms": 0.286, "formation_energy_eV_per_atom": -0.269, "structure_is_from": "the Materials Project"}, {"formula": "LiI", "space_group": "Fm-3m", "share_of_atoms": 0.286, "formation_energy_eV_per_atom": -1.365, "structure_is_from": "the Materials Project"}], "energy_above_that_mixture_meV_per_atom": 21}, "structure": {"cell": {"a": 8.797, "b": 9.051, "c": 12.651}, "sites": [["Li", "4c", 0.25, 0.25, 0.25], ["Ag", "4e", 0, 0.25, 0.6501], ["Pb", "4a", 0, 0, 0], ["I", "8h", 0, 0.0255, 0.2524], ["I", "8i", 0.2407, 0.25, 0.4935]], "relaxed_in": "r²SCAN+rVV10", "before_relaxation": {"source": "a calculated one from the Alexandria database", "space_group": "Imma", "cell": {"a": 8.982, "b": 9.108, "c": 12.85}, "sites": [["Li", "4c", 0.25, 0.25, 0.25], ["Ag", "4e", 0, 0.25, 0.6443], ["Pb", "4a", 0, 0, 0], ["I", "8h", 0, 0.0239, 0.2514], ["I", "8i", 0.2424, 0.25, 0.4903]]}}, "notes_on_the_results": {"notes": ["Through its 6 I, Li shares edges with 2 Li and 4 Pb, and corners with 6 Ag. Through its 4 I, Ag shares corners with 6 Li and 6 Pb. Through its 6 I, Pb shares edges with 4 Li and 2 Pb, and corners with 6 Ag.", "No moments survive from a start with parallel spins.", "The band gap is indirect, from a point near k = (0.24, 0.17, 0.95) to Γ. The least direct gap lies at a point near k = (0, 0, 0.13). Here k is in the reciprocal axes of the conventional cell."], "on_the_method": {"known_error": "On compounds with a large volume per atom in our tests, it missed measured formation enthalpies by 0.06 eV per atom and volumes by 1.7% on average. Its competing phases and elements may have used any of our builds. Put on one zero, their energies agreed within 0.13 meV per atom in nine of ten, but about one magnetic run in fifty ended in another state."}}, "run_times": {"relaxation_and_ground_state": ["The learned potential PET-MAD, first guess at the structure, which DFT may not use (14 atoms): 15 s on 4 vCPUs (AMD EPYC).", "r²SCAN+rVV10 single point, 2 runs (14 atoms): 13 s (16 k-points) and 28 s (3×3×3 k-mesh, spin-polarised) on 4 vCPUs (Intel Xeon).", "r²SCAN+rVV10 relaxation, 2 runs (14 atoms): 13 s (3×3×3 k-mesh, 7 steps) and 14 s (72 k-points, 2 steps) on 16 vCPUs (Intel Xeon).", "r²SCAN+rVV10 single point with band energies, 3 runs (14 atoms, 3×3×3 k-mesh): from 11 s (bands at 26 k-points) to 20 s (bands at 46 k-points) on 16 vCPUs (Intel Xeon), summing to 46 s.", "r²SCAN+rVV10+SOC single point with band energies, 2 runs (14 atoms, 16 k-points): 17 s (bands at 10 k-points) and 48 s (with a search for the band edges over many further k-points) on 16 vCPUs (Intel Xeon).", "Together these used 41 vCPU-minutes."]}}